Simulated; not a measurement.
{"formula": "C18H14N4O6Zn", "space_group": "P-1", "property": "Bader charges", "method": {"name": "r²SCAN+rVV10, with Bader's analysis of the density", "program": "our DFT code", "known_error": "In our tests on over 100 crystals, our DFT code's and VASP's mean charges of an element differed by 0.01 e in the median, and by about 0.3 e at most, in perchlorates, where our DFT code's match a calculation with all the electrons."}, "notes": ["Sites are numbered by element in the order of the structure's list, and are given only where an element's atoms differ by 0.05 e or more.", "A Bader charge is not an oxidation state: in a salt it's usually smaller, and in an alloy it also counts how the atoms share the space.", "Our own script averages the atoms' charges, and gives any maximum of the density on a bond between two like atoms of a non-metal or metalloid to those atoms."], "caution": "The crystal's structure or ground state is in some doubt; see the notes after the results.", "values": {"mean_charges_e": {"Zn": 1.37, "C": 0.26, "O": -1.02, "N": -0.87, "H": 0.25}, "charges_of_unlike_sites_e": {"C1": 0.58, "C2": 0.87, "C3": 0.5, "C4": -0.01, "C5": 0.0, "C6": -0.02, "C7": -0.02, "C8": -0.04, "C9": 0.48, "O1": -1.2, "O2": -1.27, "O3": -0.6, "N1": -1.35, "N2": -0.38, "H1": 0.08, "H2": 0.12, "H3": 0.09, "H4": 0.11, "H5": 0.62, "H6": 0.13, "H7": 0.64}, "mean_basin_volumes_Å3": {"Zn": 9.2, "C": 9.4, "O": 16.6, "N": 12.4, "H": 4.6}}, "structure": {"cell": {"a": 7.155, "b": 7.724, "c": 8.299, "alpha": 64.26, "beta": 74.46, "gamma": 83.91}, "sites": [["Zn", "1a", 0, 0, 0], ["C", "2i", 0.1062, 0.1379, 0.581], ["C", "2i", 0.1712, 0.3664, 0.8608], ["C", "2i", 0.1712, 0.3439, 0.6944], ["C", "2i", 0.1786, 0.2711, 0.3988], ["C", "2i", 0.2437, 0.4881, 0.5163], ["C", "2i", 0.2469, 0.5429, 0.8345], ["C", "2i", 0.2453, 0.4469, 0.3666], ["C", "2i", 0.3154, 0.6842, 0.6616], ["C", "2i", 0.3156, 0.6639, 0.4999], ["O", "2i", 0.1074, 0.2325, 0.0182], ["O", "2i", 0.2835, 0.8644, 0.0035], ["O", "2i", 0.4556, 0.9526, 0.3145], ["N", "2i", 0.1016, 0.1746, 0.7234], ["N", "2i", 0.3851, 0.8016, 0.3281], ["H", "2i", 0.051, -0.0022, 0.6144], ["H", "2i", 0.1812, 0.2364, 0.2848], ["H", "2i", 0.247, 0.5642, 0.9551], ["H", "2i", 0.301, 0.5523, 0.2267], ["H", "2i", 0.3297, 0.8445, 0.1122], ["H", "2i", 0.3745, 0.817, 0.6433], ["H", "2i", 0.3895, 0.9307, 0.8928]], "relaxed_in": "r²SCAN+rVV10", "starting_structure": "a measured one from the Crystallography Open Database"}, "ground_state": {"method": "r²SCAN+rVV10", "program": "our DFT code", "energy_above_hull_meV_per_atom": 294, "magnetic_order": "none"}, "notes_on_the_results": {"notes": ["The remaining notes are on the crystal's structure and ground state.", "Its volume ends 6% smaller than in the measured structure from which it began. The calculation leaves out thermal and zero-point expansion.", "In our tests on crystals of molecules, so narrow a gap in r²SCAN+rVV10 was typically 25 to 40% narrower than HSE06's, which may itself be too narrow."]}, "run_times": {"this_property": ["Our DFT code, r²SCAN+rVV10 single point with Bader charges (43 atoms, 112 k-points): 26 s on 16 vCPUs (AMD EPYC)."]}}